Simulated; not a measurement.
{"formula": "NiFe2(PO4)2", "space_group": "P2_1/c", "property": "Bader charges", "method": {"name": "r²SCAN+U (U = 2.4 eV on Ni and 2.5 eV on Fe), with Bader's analysis of the density", "program": "our DFT code", "known_error": "In our tests on over 100 crystals, our DFT code's and VASP's mean charges of an element differed by 0.01 e in the median, and by about 0.3 e at most, in perchlorates, where our DFT code's match a calculation with all the electrons."}, "notes": ["A Bader charge is not an oxidation state: in a salt it's usually smaller, and in an alloy it also counts how the atoms share the space.", "Our own script averages the atoms' charges, and gives any maximum of the density on a bond between two like atoms of a non-metal or metalloid to those atoms.", "The remaining notes are on the crystal's structure and ground state.", "In our tests on oxides, the gap in r²SCAN with a U missed measured ones by 0.5 eV on average, and was about as often too wide as too narrow.", "r²SCAN+U can choose the wrong magnetic order, or give one to a crystal that really has none."], "caution": "The crystal's structure or ground state is in some doubt; see the notes after the results.", "structure": {"cell": {"a": 6.035, "b": 4.713, "c": 10.406, "beta": 90.81}, "sites": [["Ni", "2a", 0, 0, 0], ["Fe", "4e", 0.2637, 0.0241, 0.718], ["P", "4e", 0.2375, 0.5746, 0.9027], ["O", "4e", 0.0272, 0.7264, 0.8413], ["O", "4e", 0.2202, 0.2485, 0.399], ["O", "4e", 0.2442, 0.6949, 0.0402], ["O", "4e", 0.4289, 0.6829, 0.8204]], "relaxed_in": "r²SCAN+U (U = 2.4 eV on Ni and 2.5 eV on Fe)", "starting_structure": "a calculated one from the Materials Project"}, "values": {"mean_charges_e": {"Ni": 1.38, "Fe": 1.54, "P": 3.86, "O": -1.52}, "mean_basin_volumes_Å3": {"Ni": 9.6, "Fe": 10.2, "P": 2.8, "O": 14.1}}, "ground_state": {"method": "r²SCAN+U", "program": "our DFT code", "energy_above_hull_meV_per_atom": 0, "magnetic_order": "ferrimagnetic", "kind_of_order_is_decided_in_this_method": false}, "notes_on_the_results": {"notes": ["The remaining notes are on the crystal's structure and ground state.", "The magnetic order is undecided, since the lowest states are too close to rank with confidence."]}, "run_times": {"this_property": ["Our DFT code, r²SCAN+U single point with Bader charges (26 atoms, 120 k-points, spin-polarised): 85 s on 16 vCPUs (AMD EPYC)."]}}